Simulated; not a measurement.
{"formula": "PbSe2", "space_group": "I4/mcm", "property": "Raman spectrum", "method": {"name": "harmonic modes at Γ, from force constants by displacements in r²SCAN+rVV10", "program": "The DFT code, with our own scripts for the modes and their symmetries", "known_error": "In our tests on 8 metals, half of 23 measured Raman lines were met within 2.1%, but three were 13 to 15% off; none of those crystals had an imaginary mode at Γ."}, "notes": ["Only a few kinds of bond are examined in naming a mode's motion, so it may also stretch others.", "The lines' areas aren't calculated.", "The k-points can move a metal's low modes far: in our tests a denser mesh raised one by half in one metal, and made a large imaginary one real in another.", "The vibrations are calculated without spin–orbit coupling, which can shift them with such heavy atoms."], "caution": "Some of these results are doubtful; see the notes after them.", "structure": {"cell": {"a": 6.445, "c": 7.728}, "sites": [["Pb", "4a", 0, 0, 0.25], ["Se", "8h", 0.1303, 0.6303, 0]], "relaxed_in": "r²SCAN+rVV10", "starting_structure": "a calculated one from the Materials Project"}, "values": {"lines_allowed_by_symmetry": 5, "strongest_line_cm-1": null, "strongest_line_percent_of_area": null, "strongest_line_efficiency_1e-9_per_cm_per_sr": null, "total_efficiency_1e-9_per_cm_per_sr": null, "lines": [{"frequency_cm-1": 33, "symmetry": "Eg", "kinetic_energy_and_motion": "Pb 92%"}, {"frequency_cm-1": 101, "symmetry": "Eg", "kinetic_energy_and_motion": "Se 92%; turns Se₂ groups"}, {"frequency_cm-1": 139, "symmetry": "B1g", "kinetic_energy_and_motion": "Se 100%; turns Se₂ groups"}, {"frequency_cm-1": 259, "symmetry": "A1g", "kinetic_energy_and_motion": "Se 100%; stretches Se–Se"}, {"frequency_cm-1": 273, "symmetry": "B2g", "kinetic_energy_and_motion": "Se 100%; stretches Se–Se"}], "optical_modes_by_where_symmetry_allows_them": {"Raman": "A1g + B1g + B2g + 2Eg", "infrared": "A2u + 2Eu", "neither Raman nor infrared": "2A2g + B1u"}}, "ground_state": {"method": "r²SCAN+rVV10", "program": "dft", "energy_above_hull_meV_per_atom": 30, "magnetic_order": "none"}, "notes_on_the_results": {"notes": ["In r²SCAN+rVV10 the crystal has no gap, so any laser would be in resonance.", "An imaginary frequency means that in r²SCAN+rVV10 the crystal would distort along that vibration. Moving the atoms along the vibration at 21i cm⁻¹ would lower the space group to I4/m.", "An imaginary mode, A2g at 21i cm⁻¹, isn't Raman-active, and so isn't among the lines.", "Its harmonic spectrum, by frozen waves, has a mode of 20i cm⁻¹ at Γ, so the crystal may distort at 0 K, and all of this is for the undistorted structure.", "The remaining notes are on the crystal's structure and ground state.", "The ground state's bands, in r²SCAN+rVV10, touch or overlap only slightly, and that functional can close a real gap."]}, "run_times": {"this_property": ["r²SCAN+rVV10 finite-difference Γ-point phonons with their ground state (6 atoms, 576 k-points): 75 s on 16 vCPUs (AMD EPYC)."]}}